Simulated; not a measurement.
{"formula": "Sc2SeS2", "space_group": "Immm", "property": "band gap", "method": {"name": "HSE06, without phonons or spin–orbit coupling, but for the values that name the coupling", "program": "dft", "known_error": "In our tests on 150 semiconductors to which it gave 1 to 4 eV, HSE06 missed the measured gap by 0.3 eV on average, and was up to about 1 eV too narrow in ionic ones."}, "notes": ["Coordinates of k are in the reciprocal axes of the conventional cell."], "structure": {"cell": {"a": 3.763, "b": 5.112, "c": 11.86}, "sites": [["Sc", "4i", 0, 0, 0.1632], ["Se", "2b", 0, 0.5, 0.5], ["S", "4j", 0.5, 0, 0.3099]], "relaxed_in": "r²SCAN", "starting_structure": "a calculated one, made by putting other elements into a structure from the Materials Project or the Crystallography Open Database and relaxing it with the learned potential PET-OMat"}, "values": {"band_gap_eV": 2.12, "gap_type": "indirect", "valence_top_at": "Γ", "conduction_bottom_at": "zone-boundary point k = (0, 0, 1)", "least_direct_gap_eV": 2.58, "least_direct_gap_at": "zone-boundary point k = (0, 0.5, 0.5)", "band_gap_with_spin_orbit_eV": 2.08}, "ground_state": {"method": "r²SCAN", "program": "dft", "energy_above_hull_meV_per_atom": 13, "band_gap_eV": 1.57, "magnetic_order": "none"}, "notes_on_the_results": {"notes": ["The gap with spin–orbit coupling is HSE06's, less the 0.04 eV that the coupling takes from the gap in r²SCAN on this structure."]}, "run_times": {"this_property": ["HSE06 single point with band energies (5 atoms, 72 k-points, bands at 4 k-points): 18 s on 16 vCPUs (AMD EPYC).", "r²SCAN+SOC single point with band energies (5 atoms, 72 k-points, with a search for the band edges): 13 s on 16 vCPUs (AMD EPYC).", "Together these used 8.3 vCPU-minutes.", "Of these, the runs added for a study of the band edges with spin–orbit coupling used 3.5 vCPU-minutes."]}}